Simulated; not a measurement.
{"formula": "Na3Y2ScS6", "space_group": "C2/m", "property": "relaxed structure and formation energy", "method": {"name": "r²SCAN", "program": "dft", "known_error": "On compounds other than oxides and halides in our tests, it missed measured formation enthalpies by 0.06 eV per atom and volumes by 1.6% on average. Its competing phases and elements may have used any of our builds. Put on one zero, their energies agreed within 0.13 meV per atom in nine of ten, but about one magnetic run in fifty ended in another state."}, "notes": ["A learned potential took the relaxation's first steps, and DFT finished it. No distortion of lower symmetry was looked for, except any that an order of spins or orbitals brings, so the crystal may be unstable against one.", "The hull is built from a list of measured and predicted phases of these elements, in the same method. Most of those were relaxed by a learned potential and then loosely by DFT, which in a few left the potential's cell as it was.", "In our tests the cohesive energies of 22 transition metals missed by 0.4 eV per atom on average, and a compound carries its elements' errors in proportion.", "A label such as Na1 counts that element's sites, in the structure's order.", "Our list of phases has no other structure of this formula, so none was compared.", "The gap in r²SCAN is typically 20 to 30% too narrow, by our tests."], "structure": {"cell": {"a": 6.766, "b": 11.721, "c": 6.98, "beta": 108.88}, "sites": [["Na", "2a", 0, 0, 0], ["Na", "4g", 0, 0.3329, 0], ["Y", "4h", 0, 0.1666, 0.5], ["Sc", "2d", 0, 0.5, 0.5], ["S", "4i", 0.2539, 0, 0.7236], ["S", "8j", 0.2355, 0.3394, 0.7249]], "relaxed_in": "r²SCAN", "before_relaxation": {"source": "a calculated one from the Alexandria database", "space_group": "C2/m", "cell": {"a": 6.784, "b": 11.753, "c": 7.045, "beta": 108.76}, "sites": [["Na", "2a", 0, 0, 0], ["Na", "4g", 0, 0.3327, 0], ["Y", "4h", 0, 0.1665, 0.5], ["Sc", "2d", 0, 0.5, 0.5], ["S", "4i", 0.2538, 0, 0.7223], ["S", "8j", 0.235, 0.3395, 0.7236]]}}, "values": {"formation_energy_eV_per_atom": -2.095, "energy_above_hull_meV_per_atom": 8, "cohesive_energy_eV_per_atom": 4.86, "band_gap_eV": 2.45, "gap_is_direct": false, "least_direct_gap_eV": 2.84, "density_g_per_cm3": 3.07, "volume_Å3_per_atom": 21.82, "magnetic_order": "none", "dimensions_of_bonding": 3, "is_polar": false, "nearest_neighbours_Å": {"Sc–S": 2.62, "Y–S": 2.73, "Na–S": 2.86}, "neighbours": {"Na1": "6 S (4 at 2.86 and 2 at 2.97 Å) [NaS₆ octahedron, angles 82 to 98°]", "Na2": "6 S (4 at 2.87 and 2 at 2.96 Å) [NaS₆ octahedron, angles 82 to 96°]", "Y": "6 S (2 at 2.73 and 4 at 2.74 Å) [YS₆ octahedron, angles 84 to 94°]", "Sc": "6 S (2 at 2.62 and 4 at 2.63 Å) [ScS₆ octahedron]", "S1": "1 Sc at 2.62 Å, 2 Y at 2.73 Å and 3 Na (2 at 2.87 and 1 at 2.97 Å)", "S2": "1 Sc at 2.63 Å, 2 Y at 2.74 Å and 3 Na (1 at 2.86, 1 at 2.87 and 1 at 2.96 Å)"}, "shortest_distances_of_other_pairs_Å": {"Na–Na": 3.9, "Y–Y": 3.9, "Y–Sc": 3.91, "Na–Y": 4.0, "Na–Sc": 4.0}, "lowest_mixture_of_other_formulas": [{"formula": "NaYS2", "space_group": "R-3m", "share_of_atoms": 0.667, "formation_energy_eV_per_atom": -2.146, "structure_is_from": "the Materials Project"}, {"formula": "NaScS2", "space_group": "R-3m", "share_of_atoms": 0.333, "formation_energy_eV_per_atom": -2.018, "structure_is_from": "the Materials Project"}], "energy_above_that_mixture_meV_per_atom": 8}, "notes_on_the_results": {"notes": ["Through its 6 S, each Na shares edges with 6 Na, 4 Y and 2 Sc, and corners with 4 Y and 2 Sc. Through its 6 S, Y shares edges with 6 Na, 3 Y and 3 Sc, and corners with 6 Na. Through its 6 S, Sc shares edges with 6 Na and 6 Y, and corners with 6 Na.", "The formation energy is relative to bcc Na, hcp Y (ferromagnetic in r²SCAN, unlike the real metal; the moments lower that metal by about 40 meV per Y atom), hcp Sc (ferromagnetic in r²SCAN, unlike the real metal; the moments lower that metal by about 40 meV per Sc atom) and orthorhombic S₈.", "No moments survive from a start with parallel spins.", "The band gap is indirect, from Γ to the zone-boundary point k = (0, 1, 0). The least direct gap lies at a point near k = (0, 0.82, 0). Here k is in the reciprocal axes of the conventional cell."]}, "run_times": {"relaxation_and_ground_state": ["The learned potential PET-MAD, first guess at the structure, which DFT may not use (12 atoms): 11 s on 4 vCPUs (AMD EPYC).", "r²SCAN single point, 2 runs (12 atoms): 15 s (36 k-points, spin-polarised) and 24 s (160 k-points) on 4 vCPUs (Intel Xeon).", "r²SCAN relaxation (12 atoms, 36 k-points, 4 steps): 20 s on 4 vCPUs (Intel Xeon).", "r²SCAN single point with band energies (12 atoms, 36 k-points, bands at 68 k-points): 7 s on 16 vCPUs (Intel Xeon).", "r²SCAN single point with band energies, 2 runs (12 atoms, 36 k-points): 12 s (bands at 10 k-points) and 17 s (bands at 28 k-points) on 4 vCPUs (Intel Xeon).", "Together these used 8.5 vCPU-minutes."]}}